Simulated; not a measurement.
{"formula": "Sr2RuCu3Ge4", "space_group": "P-4m2", "property": "Bader charges", "method": {"name": "r²SCAN, with Bader's analysis of the density", "program": "our DFT code", "known_error": "In our tests on over 100 crystals, our DFT code's and VASP's mean charges of an element differed by 0.01 e in the median, and by about 0.3 e at most, in perchlorates, where our DFT code's match a calculation with all the electrons."}, "notes": ["Sites are numbered by element in the order of the structure's list, and are given only where an element's atoms differ by 0.05 e or more.", "A Bader charge is not an oxidation state: in a salt it's usually smaller, and in an alloy it also counts how the atoms share the space.", "Our own script averages the atoms' charges, and gives any maximum of the density on a bond between two like atoms of a non-metal or metalloid to those atoms.", "Electrons between the atoms, as in an electride, count as an atom's unless the density has a maximum there."], "caution": "The crystal's structure or ground state is in some doubt; see the notes after the results.", "structure": {"cell": {"a": 4.227, "c": 10.36}, "sites": [["Sr", "2g", 0, 0.5, 0.2535], ["Ru", "1a", 0, 0, 0], ["Cu", "1b", 0.5, 0.5, 0], ["Cu", "2g", 0, 0.5, 0.6301], ["Ge", "1c", 0.5, 0.5, 0.5], ["Ge", "1d", 0, 0, 0.5], ["Ge", "2g", 0, 0.5, 0.8759]], "relaxed_in": "r²SCAN", "starting_structure": "a calculated one from the Alexandria database"}, "values": {"mean_charges_e": {"Sr": 1.38, "Ru": -0.53, "Cu": -0.24, "Ge": -0.38}, "charges_of_unlike_sites_e": {"Cu1": -0.1, "Cu2": -0.31, "Ge1": -0.35, "Ge2": -0.35, "Ge3": -0.41}, "mean_basin_volumes_Å3": {"Sr": 17.7, "Ru": 20.7, "Cu": 15.8, "Ge": 20.4}}, "ground_state": {"method": "r²SCAN", "program": "our DFT code", "energy_above_hull_meV_per_atom": 67, "magnetic_order": "antiferromagnetic"}, "notes_on_the_results": {"notes": ["The remaining notes are on the crystal's structure and ground state.", "Only some starts reach its moments, and DFT often gives such a metal moments that the real one lacks, so this one's may not be real.", "The ground state leaves out spin–orbit coupling, which is strong on Ru, and can change or remove the moments, and with them the order and any gap."]}, "run_times": {"this_property": ["Our DFT code, r²SCAN single point with Bader charges (20 atoms, 243 k-points, spin-polarised): 2.0 min on 16 vCPUs (AMD EPYC)."]}}